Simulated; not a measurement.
{"formula": "Sc3WMn8", "space_group": "P1", "property": "relaxed structure and formation energy", "method": {"name": "r²SCAN", "program": "dft", "known_error": "On magnetic metals in our tests, it missed measured formation enthalpies by 0.08 eV per atom and volumes by 2% on average. Its competing phases and elements may have used any of our builds. Put on one zero, their energies agreed within 0.13 meV per atom in nine of ten, but about one magnetic run in fifty ended in another state."}, "notes": ["A learned potential took the relaxation's first steps, and DFT finished it. No distortion of lower symmetry was looked for, except any that an order of spins or orbitals brings, so the crystal may be unstable against one.", "The values with spin–orbit coupling rest on a further run, with no atom moved and the spins started along c. All the others leave it out.", "The hull is built from a list of measured and predicted phases of these elements, in the same method. Most of those were relaxed by a learned potential and then loosely by DFT, which in a few left the potential's cell as it was.", "In our tests the cohesive energies of 22 transition metals missed by 0.4 eV per atom on average, and a compound carries its elements' errors in proportion.", "The states at the Fermi level are averaged over about 0.1 eV.", "A label such as Sc1 counts that element's sites, in the structure's order.", "The formation energy is relative to hcp Sc (ferromagnetic in r²SCAN, unlike the real metal; the moments lower that metal by about 40 meV per Sc atom), bcc W and antiferromagnetic δ-Mn (lower in r²SCAN than its usual form).", "Our list of phases has no other structure of this formula, so none was compared.", "r²SCAN can give a metal moments that are too large, or that the real one lacks, and can choose the wrong order.", "r²SCAN's large moments on Mn made several metals' volumes over 5% too large in our tests."], "values": {"formation_energy_eV_per_atom": -0.025, "energy_above_hull_meV_per_atom": 84, "cohesive_energy_eV_per_atom": 3.85, "band_gap_eV": 0.0, "states_at_fermi_level_per_eV_per_atom": 0.77, "unenhanced_sommerfeld_coefficient_mJ_per_K2_per_mol_of_atoms": 1.81, "density_g_per_cm3": 6.62, "volume_Å3_per_atom": 15.84, "magnetic_order": "antiferromagnetic", "kind_of_order_is_decided_in_this_method": true, "net_moment_μB_per_formula_unit": 0.0, "formation_energy_with_spin_orbit_eV_per_atom": -0.023, "band_gap_with_spin_orbit_eV": 0.0, "states_at_fermi_level_with_spin_orbit_per_eV_per_atom": 0.77, "dimensions_of_bonding": 3, "is_polar": true, "nearest_neighbours_Å": {"Mn–Mn": 2.44, "Sc–Mn": 2.86, "W–Mn": 2.86}, "neighbours": {"Sc1": "12 Mn at 2.86 to 3.05 Å, 3 W (1 at 2.98, 1 at 3.05 and 1 at 3.35 Å) and 1 Sc at 3.17 Å", "Sc2": "12 Mn at 2.96 to 3.12 Å and 4 Sc at 3.07 to 3.25 Å", "Sc3": "12 Mn at 2.93 to 3.18 Å, 1 W at 3.04 Å and 3 Sc (1 at 3.07, 1 at 3.20 and 1 at 3.25 Å)", "W": "12 Mn at 2.86 to 3.08 Å and 4 Sc at 2.98 to 3.35 Å", "Mn1, Mn3 and Mn6": "6 Mn at 2.47 to 2.68 Å, 4 Sc at 2.86 to 3.12 Å and 2 W at 2.91 to 3.01 Å [icosahedron]", "Mn2, Mn5 and Mn7": "6 Mn at 2.44 to 2.68 Å, 5 Sc at 2.95 to 3.18 Å and 1 W at 2.89 to 3.01 Å [icosahedron]", "Mn4": "6 Mn at 2.47 to 2.57 Å, 3 W (1 at 2.86, 1 at 3.07 and 1 at 3.08 Å) and 3 Sc (1 at 2.91, 1 at 3.02 and 1 at 3.05 Å) [icosahedron]", "Mn8": "6 Mn at 2.59 to 2.68 Å and 6 Sc at 2.96 to 3.07 Å [icosahedron]"}, "lowest_mixture_of_other_formulas": [{"formula": "ScMn2", "space_group": "Fd-3m", "share_of_atoms": 0.477, "formation_energy_eV_per_atom": -0.138, "structure_is_by_analogy": true}, {"formula": "Sc6Mn23", "space_group": "Fm-3m", "share_of_atoms": 0.439, "formation_energy_eV_per_atom": -0.098, "structure_is_by_analogy": true}, {"formula": "W", "share_of_atoms": 0.083}], "energy_above_that_mixture_meV_per_atom": 84}, "structure": {"cell": {"a": 5.114, "b": 5.114, "c": 8.855, "alpha": 73.31, "beta": 89.39, "gamma": 60.24}, "sites": [["Sc", "1a", 0, 0, 0], ["Sc", "1a", 0.1252, 0.7496, 0.379], ["Sc", "1a", 0.4948, 0.019, 0.5163], ["W", "1a", 0.6103, 0.7975, 0.8797], ["Mn", "1a", 0.0511, 0.3872, 0.7102], ["Mn", "1a", 0.0542, 0.3717, 0.1852], ["Mn", "1a", 0.0649, 0.889, 0.6974], ["Mn", "1a", 0.3109, 0.3895, 0.943], ["Mn", "1a", 0.5599, 0.8842, 0.1888], ["Mn", "1a", 0.5607, 0.3995, 0.7022], ["Mn", "1a", 0.5677, 0.3907, 0.1781], ["Mn", "1a", 0.8072, 0.3874, 0.4443]], "relaxed_in": "r²SCAN", "before_relaxation": {"source": "a calculated one from the Alexandria database", "space_group": "R3m", "cell": {"a": 4.854, "c": 23.913}, "sites": [["Sc", "3a", 0, 0, 0], ["Sc", "3a", 0, 0, 0.1255], ["Sc", "3a", 0, 0, 0.5003], ["W", "3a", 0, 0, 0.6247], ["Mn", "3a", 0, 0, 0.3125], ["Mn", "3a", 0, 0, 0.8129], ["Mn", "9b", 0.1659, 0.8341, 0.898], ["Mn", "9b", 0.1681, 0.8319, 0.394]]}}, "notes_on_the_results": {"notes": ["The crystal's relaxation began in space group R3m with 12 atoms in the primitive cell, and didn't keep that symmetry."]}, "run_times": {"relaxation_and_ground_state": ["The learned potential PET-OMat, first guess at the structure, which DFT may not use (12 atoms): 14 s on 4 vCPUs (AMD EPYC).", "r²SCAN single point, 4 runs (12 atoms, spin-polarised): from 79 s to 1.9 min (both of those: 256 k-points, light settings) on 4 vCPUs (AMD EPYC), summing to 6.6 min.", "r²SCAN relaxation, 21 runs (spin-polarised): from 18 s (12 atoms, 196 k-points, 4 steps) to 5.2 min (24 atoms, 120 k-points, 8 steps) on 16 vCPUs (AMD EPYC), summing to 26 min.", "r²SCAN single point, 19 runs (12 atoms): from 15 s (256 k-points, light settings) to 1.7 min (256 k-points, spin-polarised, light settings) on 4 vCPUs (AMD EPYC), summing to 12 min.", "r²SCAN single point, 56 runs (spin-polarised): from 13 s (12 atoms, 256 k-points, light settings) to 3.0 min (24 atoms, 392 k-points) on 16 vCPUs, summing to 34 min.", "r²SCAN single point with band energies, 2 runs (24 atoms, 392 k-points, spin-polarised): 5.4 min (bands at 172 k-points) and 6.2 min (bands at 171 k-points) on 16 vCPUs (AMD EPYC).", "r²SCAN single point with density of states (24 atoms, 54 k-points, 432-point k-mesh for the density of states, spin-polarised): 2.5 min on 16 vCPUs (AMD EPYC).", "r²SCAN+SOC single point with density of states (24 atoms, 54 k-points, 432-point k-mesh for the density of states): 12 min on 16 vCPUs (AMD EPYC).", "Together these used 24 vCPU-hours."]}}